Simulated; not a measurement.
{"formula": "Ir2VGa", "space_group": "P4/mmm", "property": "magnetocrystalline anisotropy and orbital moments", "method": {"name": "r²SCAN with spin–orbit coupling, in the projected form, by second variation, summed by tetrahedra", "program": "dft", "known_error": "On 20 ferromagnetic metals in our tests, given their measured structures and orders, it had the measured easy direction for 16 and the anisotropy constant within a factor of two for 10, but another order can reverse its sign. r²SCAN has no unique form for spins that can tilt. On 60 random magnets with small cells, in the DFT code but with smearing, older PAW data and coarser k-meshes, the spin–orbit part in its multicollinear form, which we trust less, differed from the projected form's by a median of 21%, and had the other sign for 6. In the projected form, second variation came within 10% of self-consistent runs for 56 of the 58 of those that had both."}, "notes": ["In the calculated order, spins are opposed in half of the V–V pairs at 2.82 Å and in half at 3.99 Å. The real crystal's pattern can be another.", "With so heavy an element, second variation can be a third off a self-consistent result.", "The anisotropy is for 0 K, and includes the dipolar energy. We haven't tested the orbital moments against measurements.", "The remaining notes are on the crystal's structure and ground state.", "r²SCAN can give a metal moments that are too large, or that the real one lacks, and can choose the wrong order."], "caution": "The crystal's structure or ground state is in some doubt; see the notes after the results.", "values": {"anisotropy_constant_MJ_per_m3": 0.34, "anisotropy_energy_meV_per_magnetic_atom": 0.12, "easy_axis": "[1 −1 0]", "hard_axis": "c", "direction_is_clear_of_the_k_point_error": true, "orbital_moments_μB": {"spins along [1 −1 0]": {"Ir": 0.01, "V": 0.019}, "spins along [110]": {"Ir": 0.007, "V": 0.023}}}, "structure": {"cell": {"a": 2.822, "c": 6.927}, "sites": [["Ir", "2g", 0, 0, 0.2513], ["V", "1c", 0.5, 0.5, 0], ["Ga", "1d", 0.5, 0.5, 0.5]], "relaxed_in": "r²SCAN", "starting_structure": "a calculated one from the Alexandria database"}, "ground_state": {"method": "r²SCAN", "program": "dft", "energy_above_hull_meV_per_atom": 7, "magnetic_order": "antiferromagnetic"}, "notes_on_the_results": {"notes": ["Spin–orbit coupling is added to the collinear state by second variation. In r²SCAN the spin moments within atomic spheres are V ±0.69 μB.", "The easiest direction is [1 −1 0]. Spins along [110] cost 0.118 meV per magnetic atom more, and along c, the hardest, 0.223. The barrier between the first two is K = 0.342 MJ/m³, to within about 0.057 from the k-points and how they are summed. The order has less symmetry than the crystal, and this is for the domain whose spins are reversed by the shortest step along [1 −1 0] and kept by that along [110].", "In meV per magnetic atom, the energy along [110] less that along [1 −1 0] is made of +0.152 from spin–orbit coupling in second variation with smearing, −0.032 from removing the smearing and −0.003 from the dipolar fields between the atoms (without a sample's shape). Half the change in each element's spin–orbit energy is Ir +0.160, V −0.003, Ga −0.001. That splits what two elements cause together equally between them, and would add up to the first part if second order were exact.", "Orbital moments are means over a site's atoms, projected on orthogonalised (Löwdin) atomic orbitals, in second variation, and positive where parallel to the atom's spin.", "The dipolar part is summed over the spin density of the run without spin–orbit coupling. It leaves out each atom's field on itself, taking an atom to be all the points that lie nearest to it.", "In its projected form, r²SCAN sees the spin density only along the direction that is being tested, so a tilt of the spins away from that direction has no exchange field.", "The finest k-mesh has 2,000 points. The directions' energies are summed on it by tetrahedra, which have no smearing but converge more slowly with the k-mesh. The density, the spin and orbital moments and the elements' shares have a Gaussian smearing of 0.1 eV. The PAW data and the cutoff, of 627 eV, are the defaults of the DFT code.", "The remaining notes are on the crystal's structure and ground state.", "In its magnetic order, a distortion shifts atoms by up to 0.03 Å, which is averaged out in the structure that is given."]}, "run_times": {"this_property": ["r²SCAN single point (16 atoms, 250 k-points, spin-polarised): 30 s on 8 vCPUs (Intel Xeon).", "NumPy and SciPy, dipolar sum over the spin density: 4 s on 8 vCPUs (Intel Xeon).", "r²SCAN single point with force-theorem magnetic anisotropy, continued from the converged state (16 atoms, 250 k-points, 2,000-point k-mesh for the non-self-consistent bands, spin-polarised): 9.7 min on 8 vCPUs (Intel Xeon).", "Together these used 82 vCPU-minutes."]}}